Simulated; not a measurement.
{"formula": "K2LiP", "space_group": "Cmcm", "property": "orbital make-up of the electronic states", "method": {"name": "r²SCAN+rVV10, with Löwdin's projections of the states", "program": "our DFT code", "known_error": "In our tests on 61 crystals, our DFT code and VASP agreed within 0.05 eV on a centre and 1 point on a share nine times in ten, but another choice of orbitals often changes a share by 10 to 60% of itself, and typically moves a centre by 0.1 eV, or by 0.3 for an early metal's d and 0.7 for a metal's p."}, "notes": ["Our DFT code projects the states on free atoms' orbitals, made orthogonal by Löwdin's method, and our own script averages over energy, so counts and shares are approximate.", "A shell's centre is the mean energy of the middle 80% of its filled states, over all its element's atoms, and its marks are the means around their 10% and 90% points. Its count includes its share of the bonds, so a formally empty shell has one too.", "Energies are from the valence-band top, and states are counted down to −17 eV. A shell may have gaps between its marks, so its centre is a mean and needn't be a level. Weight in a distant band can pull a mark far out, and the centre too.", "The shares of the highest filled and the lowest empty state are means over any states that are degenerate with them. Those within 0.3 eV can differ, since a flatter band nearby can outweigh that state.", "The remaining notes are on the crystal's structure and ground state.", "The gap in r²SCAN+rVV10 is typically 20 to 30% too narrow, by our tests."], "caution": "Some of these results are doubtful; see the notes after them.", "structure": {"cell": {"a": 9.815, "b": 7.86, "c": 5.806}, "sites": [["K", "8g", 0.1666, 0.3686, 0.25], ["Li", "4a", 0, 0, 0], ["P", "4c", 0, 0.7586, 0.25]], "relaxed_in": "r²SCAN+rVV10", "starting_structure": "a calculated one, made by putting other elements into a structure from the Materials Project or the Crystallography Open Database and relaxing it with the learned potential PET-OMat"}, "values": {"filled_shells": {"K 3p": {"electrons_per_atom": 6.0, "centre_eV": -14.41, "lower_mark_eV": -14.6, "upper_mark_eV": -14.2}, "P 3p": {"electrons_per_atom": 4.8, "centre_eV": -0.46, "lower_mark_eV": -1.1, "upper_mark_eV": -0.1}}, "shares_within_0.3_eV_of_the_valence_band_top_percent": {"P 3p": 91, "the rest": 9}, "shares_within_0.3_eV_of_the_conduction_band_bottom_percent": {"P 3p": 10, "the rest": 90}, "shares_of_the_highest_filled_state_percent": {"P 3p": 93, "the rest": 7}, "shares_of_the_lowest_empty_state_percent": {"P 3p": 2, "the rest": 98}}, "ground_state": {"method": "r²SCAN+rVV10", "program": "our DFT code", "energy_above_hull_meV_per_atom": 0, "magnetic_order": "none"}, "notes_on_the_results": {"notes": ["The highest energy at which K 3p holds most of the states is −14.08 eV, and the next band begins 5.95 eV above that.", "The rest of the states lies in shells that aren't named, such as most elements' outer s, or in no orbital, as between the atoms. At the conduction-band bottom it is so large that the named shells are a poor description. Most metals' empty p shells aren't projected on, so their neighbours' counts and shares take in part of that weight."]}, "run_times": {"this_property": ["Our DFT code, r²SCAN+rVV10 single point with density of states (8 atoms, 80 k-points, 810-point k-mesh for the density of states): 20 s on 16 vCPUs (Intel Xeon)."]}}